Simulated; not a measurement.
{"material": "amorphous SiO₂/largely crystalline HfO₂ with an oxide layer of 75% Mg and 25% Sr", "family": "dipole layers between amorphous silica and largely crystalline hafnia", "design": {"dopant": "Sr", "codopant": "Mg", "share": 75}, "added_cations_1e14_per_cm2": {"Mg": 5.44, "Sr": 1.81}, "method": "Learned potentials made this structure. NEP89 quenched the two films, and PET-MAD relaxed them, and then, with every mass set to 25 u, melted the middle of the stack at 5000 K, held it at 3200 K for 4.5 ps, cooled it to 1400 K in 9 ps and then to 100 K, and relaxed it. r²SCAN at 500 eV (PAW, Γ point, dipole correction) then relaxed it for up to 12 steps, towards 0.12 eV/Å. Atoms tagged 0 stayed where the potentials put them, and those tagged 2 moved as one body. The undoped stacks' and crystalline oxides' values were calculated beforehand in the DFT code, with the same PAW files. A threshold shift is the vacuum step of a blank, which is the same stack with a layer of HfO₂, less this stack's.", "check_against_measurements": "This method missed its check: for six elements, differences between mean shifts were 0.32 V off, where 0.25 was allowed and predicting no change gives 0.44. That supports a large change's direction, and not its size. The other quantities are unchecked. Measured with Sr alone, in other stacks: the most negative of five caps of unknown dose (Kirsch et al., Applied Physics Letters, 2008), whose shifts were 0.25 to 0.6 V in size (Sivasubramani et al., VLSI Symposium 2007).", "limits": "There is no silicon channel, gate metal or fixed charge, and the layer was put at the interface by hand. The potentials have no explicit long-range electrostatics. PET-MAD's energies favour large dipoles more than r²SCAN's do, so it probably exaggerates differences between layers. The slab's free faces can set its gap. The melt's height is fixed by an assumed volume for each oxide, which the added thickness mostly repeats.", "note": "This is one small glass. Its step scatters from glass to glass by 0.6 to 1.2 V, depending on the layer, so only the mean of many is a prediction. A state's shares are as the DFT code divides it among the atoms, and another division would give other shares.", "zero_of_the_shifts": "The blank only adds HfO₂ to HfO₂, which should shift nothing, yet its vacuum step lies 0.26 ± 0.05 V from that of the stack with no layer, for an unknown cause. So the zero of these shifts is unsure by about that much, and those from the blank were mostly more negative than the measured ones.", "threshold_shift_of_all_cells_V": {"mean": -0.595, "standard_error": 0.08, "cells": 128, "mean_from_the_stack_with_no_layer": -0.33}, "r2SCAN": {"vacuum_step_hafnia_less_silica_eV": -0.855, "slab_gap_eV": 4.095, "highest_filled_state_shares": {"Si": 0.03, "O": 0.94, "Hf": 0.0, "Mg": 0.02, "Sr": 0.01}, "lowest_empty_state_shares": {"Si": 0.01, "O": 0.39, "Hf": 0.61, "Mg": 0.0, "Sr": 0.0}, "threshold_shift_V": -0.978, "largest_force_left_eV_per_angstrom": 0.089, "dopants": {"Mg": {"effective_coordination_number": 4.4, "oxygen_bond_angstrom": 2.036, "share_of_its_oxygens_on_Si": 0.78, "share_of_its_oxygens_on_Hf": 0.35}, "Sr": {"effective_coordination_number": 6.17, "oxygen_bond_angstrom": 2.597, "share_of_its_oxygens_on_Si": 0.73, "share_of_its_oxygens_on_Hf": 0.33}}, "Si_O_Si_bridges": 38, "oxygens_on_one_Si": 21, "O_O_bonds": 0}, "structure_from_the_learned_potentials": {"cell_angstrom": [10.5, 10.5, 28.0], "elements": "Si O O O O Si O Si O O O O O O O O Si O O O O Si Si O Si Si Si Si O O O O O O O O O Si O O O Si Si O O O Si O Si Si Si Si O O Si O O O O O O O Si Si O O Si Si O Si O O Hf O O O Hf O O Hf O Hf Hf Hf O O O Hf Hf Hf O O O O O O O O O O O Hf O Hf Hf O O O Hf Hf O Hf O Hf O O O O O Hf Hf O O O O O Hf O O O O Hf Hf O Hf O O O O O O O Hf Hf Mg O Mg Sr O O O Sr O O Mg O Mg O Mg Mg", "tags": "1111100110011010000000000111011101111111110010011001101101101011000000012121111111212112121212121221222211211111112122222122211122122111222212221111111111111111", "positions_angstrom": [[2.61, 0.248, 10.892], [5.867, 5.179, 11.888], [3.631, 7.918, 17.437], [1.776, 6.907, 12.093], [4.188, 10.455, 10.351], [8.188, 0.898, 6.678], [1.486, 5.811, 5.03], [7.234, 2.107, 11.71], [4.219, 4.118, 13.787], [5.612, 6.841, 7.026], [10.018, 4.666, 8.289], [6.278, 7.496, 11.358], [0.544, 8.418, 14.188], [2.063, 1.444, 7.65], [8.72, 9.153, 10.241], [3.98, 1.221, 5.701], [5.26, 0.381, 6.272], [0.76, 6.857, 7.345], [5.217, 0.581, 7.872], [10.128, 4.132, 5.782], [8.543, 2.496, 7.005], [6.962, 6.324, 7.825], [1.515, 7.2, 5.939], [6.756, 0.891, 5.866], [4.861, 9.972, 8.98], [2.428, 5.82, 11.044], [10.493, 4.847, 15.319], [3.179, 8.024, 15.871], [9.312, 0.175, 5.704], [0.14, 5.964, 14.124], [6.868, 4.257, 14.115], [3.922, 6.283, 10.542], [3.102, 7.544, 6.152], [9.759, 7.632, 12.101], [8.205, 2.722, 10.582], [1.701, 10.206, 9.674], [6.254, 9.361, 9.52], [1.272, 2.853, 17.234], [10.362, 1.585, 9.205], [8.774, 4.971, 12.385], [6.319, 5.781, 9.262], [8.371, 3.913, 13.481], [1.259, 4.335, 5.743], [4.125, 8.691, 8.287], [1.456, 5.714, 9.673], [7.865, 5.227, 6.959], [2.407, 1.551, 6.019], [7.765, 8.926, 12.857], [0.562, 7.265, 13.104], [0.943, 5.465, 8.166], [9.067, 4.085, 7.038], [7.75, 9.123, 8.966], [8.145, 2.349, 13.096], [0.387, 9.993, 7.569], [9.106, 9.185, 11.926], [1.377, 4.117, 15.783], [1.448, 0.438, 5.323], [2.342, 1.79, 11.114], [5.748, 2.707, 12.181], [7.754, 7.709, 8.257], [2.278, 4.391, 11.699], [8.077, 10.421, 8.024], [5.563, 6.228, 10.682], [5.619, 4.108, 13.061], [0.643, 8.482, 5.386], [5.111, 9.277, 5.947], [0.287, 9.986, 5.946], [4.492, 8.036, 6.83], [2.027, 2.975, 5.286], [0.948, 0.635, 8.57], [1.867, 4.512, 7.246], [2.296, 1.922, 16.407], [8.681, 9.804, 21.432], [1.575, 4.092, 18.309], [4.8, 9.797, 22.918], [9.018, 2.932, 19.404], [2.552, 0.103, 17.572], [4.017, 4.512, 17.112], [0.988, 9.401, 18.156], [6.424, 8.698, 14.647], [8.986, 9.778, 19.321], [5.06, 7.999, 18.839], [0.846, 1.042, 22.529], [3.459, 10.257, 13.911], [7.566, 1.055, 21.149], [6.181, 6.3, 18.872], [9.051, 8.141, 17.195], [6.097, 1.05, 22.542], [10.295, 8.086, 18.854], [3.438, 6.288, 21.438], [6.246, 9.762, 18.944], [1.991, 9.79, 22.956], [10.132, 2.967, 17.29], [4.8, 6.291, 22.92], [8.82, 6.227, 19.112], [1.992, 6.287, 22.957], [8.751, 0.767, 17.251], [7.245, 6.303, 22.97], [1.995, 2.788, 22.956], [0.88, 6.41, 18.736], [4.85, 4.547, 20.955], [0.848, 8.04, 22.533], [4.846, 1.045, 20.957], [0.847, 4.54, 22.532], [5.13, 1.105, 18.916], [6.37, 2.547, 18.43], [4.803, 2.799, 22.912], [7.793, 7.15, 14.841], [10.099, 4.629, 18.74], [2.59, 5.84, 17.692], [7.026, 10.198, 15.69], [9.855, 1.203, 18.807], [2.561, 9.859, 12.242], [7.587, 6.37, 17.314], [10.093, 1.054, 20.945], [4.447, 0.642, 17.148], [10.097, 8.048, 20.95], [4.85, 8.039, 20.96], [10.05, 9.803, 22.903], [6.097, 4.55, 22.544], [8.683, 6.303, 21.438], [6.361, 7.992, 17.001], [7.568, 8.051, 21.152], [7.246, 2.801, 22.964], [7.243, 9.801, 22.962], [9.398, 3.775, 14.744], [5.317, 4.292, 18.641], [2.562, 9.558, 15.726], [2.319, 1.04, 21.141], [10.052, 6.298, 22.911], [3.956, 2.768, 19.334], [8.681, 2.804, 21.434], [3.436, 9.791, 21.439], [2.187, 6.764, 15.893], [7.661, 9.637, 17.52], [5.322, 9.905, 13.356], [10.095, 4.552, 20.949], [2.324, 8.038, 21.148], [7.568, 4.556, 21.154], [2.32, 4.539, 21.143], [9.746, 5.587, 16.607], [10.054, 2.8, 22.905], [6.099, 8.047, 22.547], [3.436, 2.791, 21.434], [3.306, 3.236, 15.305], [3.334, 1.656, 13.959], [8.947, 0.838, 10.313], [7.54, 2.487, 16.157], [7.097, 0.6, 11.251], [9.863, 0.052, 11.944], [3.681, 6.275, 19.317], [0.073, 3.459, 10.783], [3.589, 9.908, 19.293], [6.854, 4.625, 17.084], [9.729, 7.589, 15.383], [1.276, 1.533, 18.458], [7.882, 6.752, 12.61], [4.413, 8.083, 14.843], [3.259, 2.867, 12.393], [6.12, 9.498, 11.622]]}, "structure_after_r2SCAN": {"cell_angstrom": [10.5, 10.5, 28.0], "elements": "Si O O O O Si O Si O O O O O O O O Si O O O O Si Si O Si Si Si Si O O O O O O O O O Si O O O Si Si O O O Si O Si Si Si Si O O Si O O O O O O O Si Si O O Si Si O Si O O Hf O O O Hf O O Hf O Hf Hf Hf O O O Hf Hf Hf O O O O O O O O O O O Hf O Hf Hf O O O Hf Hf O Hf O Hf O O O O O Hf Hf O O O O O Hf O O O O Hf Hf O Hf O O O O O O O Hf Hf Mg O Mg Sr O O O Sr O O Mg O Mg O Mg Mg", "tags": "1111100110011010000000000111011101111111110010011001101101101011000000012121111111212112121212121221222211211111112122222122211122122111222212221111111111111111", "positions_angstrom": [[2.637, 0.315, 10.889], [5.991, 5.162, 11.781], [3.972, 8.107, 17.374], [1.98, 7.03, 11.974], [4.19, 10.547, 10.302], [8.188, 0.898, 6.678], [1.486, 5.811, 5.03], [7.373, 2.171, 11.7], [4.384, 4.26, 13.718], [5.612, 6.841, 7.026], [10.018, 4.666, 8.289], [6.416, 7.514, 11.353], [0.807, 8.551, 14.076], [2.063, 1.444, 7.65], [8.756, 9.172, 10.215], [3.98, 1.221, 5.701], [5.26, 0.381, 6.272], [0.76, 6.857, 7.345], [5.217, 0.581, 7.872], [10.128, 4.132, 5.782], [8.543, 2.496, 7.005], [6.962, 6.324, 7.825], [1.515, 7.2, 5.939], [6.756, 0.891, 5.866], [4.861, 9.972, 8.98], [2.556, 5.881, 10.966], [10.762, 4.98, 15.212], [3.467, 8.18, 15.826], [9.312, 0.175, 5.704], [0.417, 6.078, 14.006], [7.056, 4.394, 14.039], [4.046, 6.331, 10.459], [3.102, 7.544, 6.152], [9.971, 7.73, 12.025], [8.281, 2.789, 10.533], [1.696, 10.24, 9.703], [6.266, 9.381, 9.533], [1.577, 3.035, 17.108], [10.376, 1.627, 9.149], [8.957, 5.08, 12.301], [6.384, 5.773, 9.248], [8.559, 4.039, 13.413], [1.259, 4.335, 5.743], [4.125, 8.691, 8.287], [1.52, 5.727, 9.644], [7.865, 5.227, 6.959], [2.407, 1.551, 6.019], [7.968, 8.967, 12.82], [0.793, 7.389, 13.003], [0.943, 5.465, 8.166], [9.067, 4.085, 7.038], [7.76, 9.122, 8.963], [8.34, 2.464, 13.053], [0.387, 9.993, 7.569], [9.279, 9.256, 11.852], [1.633, 4.204, 15.617], [1.448, 0.438, 5.323], [2.367, 1.864, 11.107], [5.9, 2.736, 12.221], [7.754, 7.709, 8.257], [2.413, 4.468, 11.654], [8.077, 10.421, 8.024], [5.676, 6.267, 10.658], [5.785, 4.18, 13.018], [0.643, 8.482, 5.386], [5.111, 9.277, 5.947], [0.287, 9.986, 5.946], [4.492, 8.036, 6.83], [2.027, 2.975, 5.286], [0.948, 0.635, 8.57], [1.867, 4.512, 7.246], [2.602, 2.078, 16.314], [9.11, 10.036, 21.349], [1.913, 4.29, 18.151], [5.23, 10.029, 22.835], [9.39, 3.164, 19.334], [2.899, 0.306, 17.501], [4.369, 4.725, 17.035], [1.394, 9.551, 18.072], [6.712, 8.848, 14.66], [9.382, 9.988, 19.23], [5.438, 8.238, 18.739], [1.276, 1.274, 22.446], [3.704, 10.384, 13.858], [7.995, 1.287, 21.066], [6.564, 6.538, 18.753], [9.418, 8.338, 17.11], [6.527, 1.282, 22.459], [10.665, 8.281, 18.774], [3.868, 6.52, 21.355], [6.63, 9.998, 18.85], [2.421, 10.022, 22.873], [10.446, 3.155, 17.208], [5.23, 6.523, 22.837], [9.2, 6.446, 19.008], [2.422, 6.519, 22.874], [9.066, 0.998, 17.191], [7.675, 6.535, 22.887], [2.425, 3.02, 22.873], [1.25, 6.594, 18.707], [5.28, 4.779, 20.872], [1.278, 8.272, 22.45], [5.276, 1.277, 20.874], [1.277, 4.772, 22.449], [5.495, 1.333, 18.818], [6.746, 2.76, 18.339], [5.233, 3.031, 22.828], [8.091, 7.269, 14.858], [10.455, 4.849, 18.648], [2.956, 6.047, 17.667], [7.399, 10.378, 15.598], [10.2, 1.438, 18.728], [2.702, 9.951, 12.253], [7.929, 6.572, 17.183], [10.523, 1.286, 20.862], [4.792, 0.874, 17.046], [10.527, 8.281, 20.866], [5.28, 8.272, 20.877], [10.48, 10.036, 22.82], [6.527, 4.782, 22.461], [9.113, 6.535, 21.355], [6.69, 8.236, 16.906], [7.998, 8.284, 21.069], [7.676, 3.033, 22.881], [7.673, 10.033, 22.878], [9.608, 3.949, 14.662], [5.692, 4.523, 18.548], [2.866, 9.717, 15.672], [2.749, 1.272, 21.058], [10.481, 6.53, 22.828], [4.343, 3.002, 19.246], [9.111, 3.036, 21.35], [3.866, 10.023, 21.356], [2.441, 6.946, 15.886], [8.053, 9.842, 17.442], [5.571, 10.019, 13.349], [10.525, 4.784, 20.866], [2.754, 8.27, 21.065], [7.998, 4.789, 21.071], [2.75, 4.771, 21.06], [10.091, 5.772, 16.507], [10.483, 3.032, 22.822], [6.529, 8.279, 22.464], [3.866, 3.024, 21.351], [3.586, 3.38, 15.234], [3.574, 1.768, 13.879], [8.966, 0.891, 10.222], [7.804, 2.622, 16.056], [7.216, 0.658, 11.252], [10.008, 0.134, 11.817], [4.097, 6.476, 19.244], [0.212, 3.443, 10.786], [3.985, 10.133, 19.205], [7.22, 4.82, 16.987], [10.063, 7.726, 15.328], [1.615, 1.733, 18.376], [8.088, 6.848, 12.588], [4.704, 8.181, 14.806], [3.41, 2.952, 12.317], [6.304, 9.517, 11.622]]}, "run_times": ["melt and quench of 2 cells with the learned potential PET-MAD, 64 runs (160 atoms): 2,382 to 5,599 s each on 4 vCPUs (AMD EPYC, Intel Xeon).", "r²SCAN relaxation, 128 runs (160 atoms): 110 to 929 s each on 16 vCPUs (AMD EPYC, Intel Xeon).", "HSE06 single point, 4 runs (160 atoms): 426 to 671 s each on 16 vCPUs (AMD EPYC)."]}